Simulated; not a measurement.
{"formula": "V4W3Mo4", "space_group": "C2/m", "property": "Bader charges", "method": {"name": "r²SCAN, with Bader's analysis of the density", "program": "our DFT code", "known_error": "In our tests on over 100 crystals, our DFT code's and VASP's mean charges of an element differed by 0.01 e in the median, and by about 0.3 e at most, in perchlorates, where our DFT code's match a calculation with all the electrons."}, "notes": ["Sites are numbered by element in the order of the structure's list, and are given only where an element's atoms differ by 0.05 e or more.", "A Bader charge is not an oxidation state: in a salt it's usually smaller, and in an alloy it also counts how the atoms share the space.", "Our own script averages the atoms' charges, and gives any maximum of the density on a bond between two like atoms of a non-metal or metalloid to those atoms.", "Electrons between the atoms, as in an electride, count as an atom's unless the density has a maximum there.", "The values leave out spin–orbit coupling."], "structure": {"cell": {"a": 27.784, "b": 4.354, "c": 2.701, "beta": 93.78}, "sites": [["V", "4i", 0.1819, 0, 0.4601], ["V", "4i", 0.4556, 0, 0.6334], ["W", "2a", 0, 0, 0], ["W", "4i", 0.3637, 0, 0.914], ["Mo", "4i", 0.0909, 0, 0.7262], ["Mo", "4i", 0.2729, 0, 0.1802]], "relaxed_in": "r²SCAN", "starting_structure": "a calculated one from the Alexandria database"}, "values": {"mean_charges_e": {"V": 0.69, "W": -0.58, "Mo": -0.26}, "charges_of_unlike_sites_e": {"W1": -0.71, "W2": -0.51, "Mo1": -0.21, "Mo2": -0.3}, "mean_basin_volumes_Å3": {"V": 10.9, "W": 18.1, "Mo": 16.3}}, "ground_state": {"method": "r²SCAN", "program": "our DFT code", "energy_above_hull_meV_per_atom": 15, "magnetic_order": "none"}, "run_times": {"this_property": ["Our DFT code, r²SCAN single point with Bader charges (11 atoms, 560 k-points): 21 s on 16 vCPUs (AMD EPYC)."]}}